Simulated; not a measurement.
{"formula": "MgSn4Te5", "space_group": "R-3m", "property": "Bader charges", "method": {"name": "r²SCAN+rVV10, with Bader's analysis of the density", "program": "our DFT code", "known_error": "In our tests on over 100 crystals, our DFT code's and VASP's mean charges of an element differed by 0.01 e in the median, and by about 0.3 e at most, in perchlorates, where our DFT code's match a calculation with all the electrons."}, "notes": ["Sites are numbered by element in the order of the structure's list, and are given only where an element's atoms differ by 0.05 e or more.", "A Bader charge is not an oxidation state: in a salt it's usually smaller, and in an alloy it also counts how the atoms share the space.", "Our own script averages the atoms' charges, and gives any maximum of the density on a bond between two like atoms of a non-metal or metalloid to those atoms.", "Electrons between the atoms, as in an electride, count as an atom's unless the density has a maximum there.", "The values leave out spin–orbit coupling."], "caution": "The crystal's structure or ground state is in some doubt; see the notes after the results.", "values": {"mean_charges_e": {"Mg": 1.61, "Sn": 0.71, "Te": -0.89}, "charges_of_unlike_sites_e": {"Te1": -0.69, "Te2": -0.7, "Te3": -1.18}, "mean_basin_volumes_Å3": {"Mg": 7.4, "Sn": 25.5, "Te": 39.5}}, "structure": {"cell": {"a": 4.434, "c": 54.104}, "sites": [["Mg", "3a", 0, 0, 0], ["Sn", "6c", 0, 0, 0.2007], ["Sn", "6c", 0, 0, 0.3981], ["Te", "3b", 0, 0, 0.5], ["Te", "6c", 0, 0, 0.0985], ["Te", "6c", 0, 0, 0.3037]], "relaxed_in": "r²SCAN+rVV10", "starting_structure": "a calculated one from the Alexandria database"}, "ground_state": {"method": "r²SCAN+rVV10", "program": "our DFT code", "energy_above_hull_meV_per_atom": 26, "magnetic_order": "none"}, "notes_on_the_results": {"notes": ["The remaining notes are on the crystal's structure and ground state.", "The ground state's bands, in r²SCAN+rVV10, touch or overlap only slightly, and that functional can close a real gap."]}, "run_times": {"this_property": ["Our DFT code, r²SCAN+rVV10 single point with Bader charges (10 atoms, 169 k-points): 30 s on 4 vCPUs (AMD EPYC)."]}}